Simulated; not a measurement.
{"formula": "Tl2ReO2F4", "space_group": "C2/m", "property": "refractive index and optical absorption", "method": {"name": "r²SCAN+rVV10 by independent particles, moved to HSE06's gap, without excitons, local fields, phonons or spin–orbit coupling", "program": "dft", "known_error": "We have no test on magnets, and in our tests on 54 other crystals with direct gaps over 1.2 eV, it missed the refractive index measured below the gap by 3% on average."}, "notes": ["In a magnet one shift for all transitions is crude, and those within an ion's own shell, which colour many such crystals, are missing. With Tl, spin–orbit coupling could lower the edge by anything from almost nothing to about 1.2 eV, and no value from this spectrum is corrected for that. If p, d or f levels of Tl and Re form a band edge, spin–orbit coupling mixes them, which can brighten a weak or forbidden transition, though not one that parity forbids, and can shrink the spread between polarisations.", "Spin–orbit coupling, which is left out, may change the gap and this spectrum.", "The onsets share the error of HSE06's gap. In our one test on a magnet of a 4d or 5d metal HSE06's gap was about 2 eV wider than the measured one, and in 44 magnetic insulators of 3d metals it missed by 0.7 eV on average.", "The remaining notes are on the crystal's structure and ground state.", "Without a U, the gap in r²SCAN+rVV10 of a compound with moments on an open d shell can be several times too narrow.", "With spin–orbit coupling a gap in r²SCAN+rVV10 is usually too narrow, so it needn't be nearer the real one than the gap without.", "The magnetic orders were compared without spin–orbit coupling, which is strong on Re, and can change which is lowest.", "r²SCAN+rVV10 can choose the wrong magnetic order, or give one to a crystal that really has none."], "caution": "The crystal's structure or ground state is in some doubt; see the notes after the results.", "values": {"refractive_index_at_long_wavelengths": 2.01, "electronic_permittivity": 4.02, "refractive_index_at_589_nm": 2.06, "refractive_index_at_589_nm_by_polarisation": {"at 32° from c": 1.87, "along b": 1.95, "at 34° from a": 2.34}, "birefringence_at_long_wavelengths": 0.419, "birefringence_at_589_nm": 0.473, "abbe_number": 24, "onset_of_direct_absorption_at_1_per_μm_eV": 3.29, "onset_above_band_gap_eV": 0.07, "onset_of_direct_absorption_at_10_per_μm_eV": 4.87, "direct_absorption_at_589_nm_per_μm": 0, "efficiency_of_an_ideal_solar_cell_0.5_μm_thick_by_direct_absorption_percent": 0.7}, "structure": {"cell": {"a": 10.273, "b": 5.914, "c": 4.706, "beta": 92.17}, "sites": [["Tl", "4i", 0.3264, 0, 0.689], ["Re", "2a", 0, 0, 0], ["O", "4i", 0.145, 0, 0.217], ["F", "8j", 0.0736, 0.2398, 0.7721]], "relaxed_in": "r²SCAN+rVV10", "starting_structure": "a calculated one, made by putting other elements into a structure from the Materials Project or the Crystallography Open Database and relaxing it with the learned potential PET-OMat"}, "ground_state": {"method": "r²SCAN+rVV10", "program": "dft", "energy_above_hull_meV_per_atom": 28, "magnetic_order": "antiferromagnetic"}, "notes_on_the_results": {"notes": ["Every transition is moved up by 1.40 eV, which makes the least direct gap 3.29 eV, as in HSE06. The band gap in HSE06 is 3.22 eV, and without phonons nothing is absorbed between the two.", "The transition across r²SCAN+rVV10's least direct gap is forbidden or nearly so: its Kane energy 2|p|²/m is under 0.01 eV. The first transition at that point whose mean Kane energy is 1 eV or more lies 2.57 eV higher.", "Some polarisation reaches 1 per μm at 3.29 eV, and each has done so by 3.80 eV. But they don't all reach it at once until 4.70 eV.", "Up to 10 eV, the mean ε₂, smoothed by 0.1 eV, has peaks of 6.2 at 5.9 eV and 4.7 at 7.5 eV.", "The remaining notes are on the crystal's structure and ground state.", "The crystal's strongest bonds, judged by their lengths, formed layers before its relaxation, and now form a three-dimensional network."]}, "run_times": {"this_property": ["HSE06 single point with band energies (18 atoms, 24 k-points, bands at 4 k-points, spin-polarised): 69 s on 16 vCPUs (Intel Xeon).", "r²SCAN+rVV10 single point with independent-particle optics (18 atoms, 128 k-points, 64-point k-mesh for the optics, 150 bands, k·p interpolation between the k-points, spin-polarised): 86 s on 16 vCPUs (Intel Xeon).", "r²SCAN+rVV10 single point with independent-particle optics (18 atoms, 128 k-points, 1 k-point for the optics, 37 empty bands, spin-polarised): 96 s on 16 vCPUs (Intel Xeon).", "Together these used 67 vCPU-minutes."]}}